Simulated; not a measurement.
{"formula": "Tl3V5O14", "space_group": "P31m", "property": "electric field gradients and quadrupole couplings", "method": {"name": "r²SCAN", "program": "dft", "known_error": "In our tests on 74 crystals, 83 quadrupole couplings of various elements lay typically 10% from the measured ones, and within 25% four times in five, though small ones can be far off."}, "notes": ["The gradients are for atoms at rest. Vzz is the tensor's principal value of largest size. A coupling is the size of eQVzz/h, for the isotope's tabulated quadrupole moment Q (Stone, IAEA, INDC(NDS)-0833, 2021). A site's number counts its element's sites in the structure's order.", "Spin–orbit coupling is left out, which can move the gradients at and beside Tl. In our tests it moved some heavy elements' by next to nothing, and Bi's in Bi₂Se₃ by over half.", "We haven't compared a gradient at Tl with measurement, so the known error doesn't cover it.", "The remaining notes are on the crystal's structure and ground state.", "In our tests on thirteen oxides of pentavalent V, the gap in r²SCAN was from 13% narrower than the measured one to 30% wider, and more often wider."], "caution": "Some of these results are doubtful; see the notes after them.", "values": {"sites": {"Tl": {"Vzz_1e21_V_per_m2": 5.12, "asymmetry": 0.74}, "V1": {"Vzz_1e21_V_per_m2": -0.79, "asymmetry": 0.0, "Vzz_axis": "along c (towards a neighbouring O)", "isotope": "51V", "quadrupole_coupling_size_MHz": 0.997, "highest_NQR_line_MHz": 0.214}, "V2": {"Vzz_1e21_V_per_m2": 2.77, "asymmetry": 0.55, "Vzz_axis": "at 19° to its shortest bond (to O)", "isotope": "51V", "quadrupole_coupling_size_MHz": 3.49, "highest_NQR_line_MHz": 0.724}, "O1": {"Vzz_1e21_V_per_m2": -0.54, "asymmetry": 0.0, "isotope": "17O", "quadrupole_coupling_size_MHz": 0.334, "highest_NQR_line_MHz": 0.1}, "O2": {"Vzz_1e21_V_per_m2": 4.05, "asymmetry": 0.98, "isotope": "17O", "quadrupole_coupling_size_MHz": 2.51, "highest_NQR_line_MHz": 0.666}, "O3": {"Vzz_1e21_V_per_m2": -0.79, "asymmetry": 0.13, "isotope": "17O", "quadrupole_coupling_size_MHz": 0.488, "highest_NQR_line_MHz": 0.146}, "O4": {"Vzz_1e21_V_per_m2": 3.59, "asymmetry": 0.26, "isotope": "17O", "quadrupole_coupling_size_MHz": 2.22, "highest_NQR_line_MHz": 0.657}}}, "structure": {"cell": {"a": 8.685, "c": 5.183}, "sites": [["Tl", "3c", 0.3889, 0, 0], ["V", "2b", "1/3", "2/3", 0.4713], ["V", "3c", 0.7719, 0, 0.4792], ["O", "2b", "1/3", "2/3", 0.7857], ["O", "3c", 0.1676, 0, 0.409], ["O", "3c", 0.7539, 0, 0.7856], ["O", "6d", 0.1688, 0.7072, 0.3558]], "relaxed_in": "r²SCAN", "starting_structure": "a measured one from the Crystallography Open Database"}, "ground_state": {"method": "r²SCAN", "program": "dft", "energy_above_hull_meV_per_atom": 0, "magnetic_order": "none"}, "notes_on_the_results": {"notes": ["By Löwdin's projections, V1's d orbitals hold 3.28 electrons, and dxy + dx²−y² − (dxz + dyz)/2 − dz² is −0.11, with z along the axis of Vzz; V2's d orbitals hold 3.20 electrons, and dxy + dx²−y² − (dxz + dyz)/2 − dz² is −0.17, with z along the axis of Vzz. These counts move charge from anions to cations, so they compare only between sites with like neighbours, and to about 0.03 electron. A positive imbalance makes Vzz more positive, but uneven p orbitals, which aren't counted, often outweigh it.", "Where the asymmetry is near 1, Vzz's sign and axis say little."]}, "run_times": {"this_property": ["r²SCAN single point with electric field gradients (22 atoms, 175 k-points): 13 s on 16 vCPUs (AMD EPYC).", "r²SCAN single point (22 atoms, 175 k-points): 16 s on 16 vCPUs (AMD EPYC).", "Together these used 7.7 vCPU-minutes."]}}